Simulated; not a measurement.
{"series": "decomposition of an adsorbed fragment, as the strain changes (reaction: PH₂* → PH* + H*; crystal: Si; face: (001)-2×1; cover of the other sites: none; other atom's group: H; at the two atoms of one dimer (Si–PH₂ and Si–H))", "what_changes": "the strain", "about": "These values are gathered from the members' own records, and the series may have further members that aren't given here. A pair of members is compared in the methods that have both. The methods disagree on it if two put it in opposite orders, each by more than any stated margin, and it's otherwise too close to tell if one is within that margin. Signs are counted likewise. A percentage is null where the mean size is within the margin. Agreement between methods doesn't show that they're right.", "quantities": [{"quantity": "the barrier from the lowest earlier minimum on the surface to the saddle, in eV", "methods_and_checks": ["Plane-wave PAW DFT on slabs in the DFT code, with no zero-point terms. A learned potential proposed the structures, r²SCAN+rVV10 converged them, and any other method is a single point on those. This sort of step missed our check against measurements. Against a barrier that we estimated from the measured lifetime of SiH₃ on Si(001) and an assumed prefactor, with zero-point terms added and the lowest of our mechanisms, r²SCAN+rVV10 was 0.34 eV too low (36% of its size). On the same structures the error was 0.34 eV (37%) in HSE06-D3(BJ), 0.53 eV (56%) in rev-vdW-DF2, 0.40 eV (43%) in RPBE. RPBE has no dispersion term, so can put a state that dispersion binds, as it does a large adsorbed molecule, far too high. The methods' agreement is therefore also counted without it."], "members": [{"member": "strained by −3.0% in its plane", "note": "Its own record lists a doubt. In one of its states a bare dimer is flat, and the methods disagree on what that costs.", "r²SCAN+rVV10": 0.86, "HSE06-D3(BJ)": 1.02, "rev-vdW-DF2": 0.98, "RPBE": 1.02}, {"member": "strained by −1.5% in its plane", "note": "Its own record lists a doubt. In one of its states a bare dimer is flat, and the methods disagree on what that costs.", "r²SCAN+rVV10": 0.86, "HSE06-D3(BJ)": 1.03, "rev-vdW-DF2": 0.98, "RPBE": 1.02}, {"member": "none", "note": "Its own record lists a doubt. In one of its states a bare dimer is flat, and the methods disagree on what that costs.", "r²SCAN+rVV10": 0.95, "HSE06-D3(BJ)": 1.16, "rev-vdW-DF2": 1.2, "RPBE": 1.26}, {"member": "strained by +1.5% in its plane", "note": "Its own record lists a doubt. In one of its states a bare dimer is flat, and the methods disagree on what that costs.", "r²SCAN+rVV10": 0.85, "HSE06-D3(BJ)": 1.01, "rev-vdW-DF2": 0.97, "RPBE": 1.04}, {"member": "strained by +3.0% in its plane", "note": "Its own record lists a doubt. In one of its states a bare dimer is flat, and the methods disagree on what that costs. The program warned of one of its states in rev-vdW-DF2 and RPBE.", "r²SCAN+rVV10": 0.82, "HSE06-D3(BJ)": 1.02, "rev-vdW-DF2": 1.1, "RPBE": 1.15}], "agreement": {"margin": 0.03, "all methods but RPBE": {"on_each_member's_sign": {"agree": 5, "disagree": 0}, "on_each_pair's_order": {"agree": 4, "disagree": 2, "too_close_to_tell": 4}}, "all methods": {"on_each_member's_sign": {"agree": 5, "disagree": 0}, "on_each_pair's_order": {"agree": 4, "disagree": 2, "too_close_to_tell": 4}}, "HSE06-D3(BJ) against r²SCAN+rVV10": {"on_each_member's_sign": {"agree": 5, "disagree": 0}, "on_each_pair's_order": {"agree": 4, "disagree": 0, "too_close_to_tell": 6}, "mean_difference": 0.18, "mean_absolute_difference_as_percent_of_the_mean_size": 20.7, "mean_absolute_difference_in_changes_between_members_as_percent_of_their_mean_size": 51.9}, "rev-vdW-DF2 against r²SCAN+rVV10": {"on_each_member's_sign": {"agree": 5, "disagree": 0}, "on_each_pair's_order": {"agree": 4, "disagree": 2, "too_close_to_tell": 4}, "mean_difference": 0.178, "mean_absolute_difference_as_percent_of_the_mean_size": 20.5, "mean_absolute_difference_in_changes_between_members_as_percent_of_their_mean_size": 166.7}, "RPBE against r²SCAN+rVV10": {"on_each_member's_sign": {"agree": 5, "disagree": 0}, "on_each_pair's_order": {"agree": 4, "disagree": 2, "too_close_to_tell": 4}, "mean_difference": 0.23, "mean_absolute_difference_as_percent_of_the_mean_size": 26.5, "mean_absolute_difference_in_changes_between_members_as_percent_of_their_mean_size": 181.5}}}, {"quantity": "the largest rise on the whole way from the reactants to the products, any desorption included, in eV", "methods_and_checks": ["Plane-wave PAW DFT on slabs in the DFT code, with no zero-point terms. A learned potential proposed the structures, r²SCAN+rVV10 converged them, and any other method is a single point on those. This sort of step missed our check against measurements. Against a barrier that we estimated from the measured lifetime of SiH₃ on Si(001) and an assumed prefactor, with zero-point terms added and the lowest of our mechanisms, r²SCAN+rVV10 was 0.34 eV too low (36% of its size). On the same structures the error was 0.34 eV (37%) in HSE06-D3(BJ), 0.53 eV (56%) in rev-vdW-DF2, 0.40 eV (43%) in RPBE. RPBE has no dispersion term, so can put a state that dispersion binds, as it does a large adsorbed molecule, far too high. The methods' agreement is therefore also counted without it."], "members": [{"member": "strained by −3.0% in its plane", "note": "Its own record lists a doubt. In one of its states a bare dimer is flat, and the methods disagree on what that costs.", "r²SCAN+rVV10": 0.86, "HSE06-D3(BJ)": 1.02, "rev-vdW-DF2": 0.98, "RPBE": 1.02}, {"member": "strained by −1.5% in its plane", "note": "Its own record lists a doubt. In one of its states a bare dimer is flat, and the methods disagree on what that costs.", "r²SCAN+rVV10": 0.86, "HSE06-D3(BJ)": 1.03, "rev-vdW-DF2": 0.98, "RPBE": 1.02}, {"member": "none", "note": "Its own record lists a doubt. In one of its states a bare dimer is flat, and the methods disagree on what that costs.", "r²SCAN+rVV10": 0.95, "HSE06-D3(BJ)": 1.16, "rev-vdW-DF2": 1.2, "RPBE": 1.26}, {"member": "strained by +1.5% in its plane", "note": "Its own record lists a doubt. In one of its states a bare dimer is flat, and the methods disagree on what that costs.", "r²SCAN+rVV10": 0.85, "HSE06-D3(BJ)": 1.01, "rev-vdW-DF2": 0.97, "RPBE": 1.04}, {"member": "strained by +3.0% in its plane", "note": "Its own record lists a doubt. In one of its states a bare dimer is flat, and the methods disagree on what that costs. The program warned of one of its states in rev-vdW-DF2 and RPBE.", "r²SCAN+rVV10": 0.82, "HSE06-D3(BJ)": 1.02, "rev-vdW-DF2": 1.1, "RPBE": 1.15}], "agreement": {"margin": 0.03, "all methods but RPBE": {"on_each_member's_sign": {"agree": 5, "disagree": 0}, "on_each_pair's_order": {"agree": 4, "disagree": 2, "too_close_to_tell": 4}}, "all methods": {"on_each_member's_sign": {"agree": 5, "disagree": 0}, "on_each_pair's_order": {"agree": 4, "disagree": 2, "too_close_to_tell": 4}}, "HSE06-D3(BJ) against r²SCAN+rVV10": {"on_each_member's_sign": {"agree": 5, "disagree": 0}, "on_each_pair's_order": {"agree": 4, "disagree": 0, "too_close_to_tell": 6}, "mean_difference": 0.18, "mean_absolute_difference_as_percent_of_the_mean_size": 20.7, "mean_absolute_difference_in_changes_between_members_as_percent_of_their_mean_size": 51.9}, "rev-vdW-DF2 against r²SCAN+rVV10": {"on_each_member's_sign": {"agree": 5, "disagree": 0}, "on_each_pair's_order": {"agree": 4, "disagree": 2, "too_close_to_tell": 4}, "mean_difference": 0.178, "mean_absolute_difference_as_percent_of_the_mean_size": 20.5, "mean_absolute_difference_in_changes_between_members_as_percent_of_their_mean_size": 166.7}, "RPBE against r²SCAN+rVV10": {"on_each_member's_sign": {"agree": 5, "disagree": 0}, "on_each_pair's_order": {"agree": 4, "disagree": 2, "too_close_to_tell": 4}, "mean_difference": 0.23, "mean_absolute_difference_as_percent_of_the_mean_size": 26.5, "mean_absolute_difference_in_changes_between_members_as_percent_of_their_mean_size": 181.5}}}, {"quantity": "the reaction energy, in eV", "methods_and_checks": ["Plane-wave PAW DFT on slabs in the DFT code, with no zero-point terms. A learned potential proposed the structures, r²SCAN+rVV10 converged them, and any other method is a single point on those. This sort of step missed our check against measurements. Against a barrier that we estimated from the measured lifetime of SiH₃ on Si(001) and an assumed prefactor, with zero-point terms added and the lowest of our mechanisms, r²SCAN+rVV10 was 0.34 eV too low (36% of its size). On the same structures the error was 0.34 eV (37%) in HSE06-D3(BJ), 0.53 eV (56%) in rev-vdW-DF2, 0.40 eV (43%) in RPBE. RPBE has no dispersion term, so can put a state that dispersion binds, as it does a large adsorbed molecule, far too high. The methods' agreement is therefore also counted without it."], "members": [{"member": "strained by −3.0% in its plane", "note": "Its own record lists a doubt. In one of its states a bare dimer is flat, and the methods disagree on what that costs.", "r²SCAN+rVV10": -0.74, "HSE06-D3(BJ)": -0.66, "rev-vdW-DF2": -0.63, "RPBE": -0.57}, {"member": "strained by −1.5% in its plane", "note": "Its own record lists a doubt. In one of its states a bare dimer is flat, and the methods disagree on what that costs.", "r²SCAN+rVV10": -0.69, "HSE06-D3(BJ)": -0.6, "rev-vdW-DF2": -0.59, "RPBE": -0.53}, {"member": "none", "note": "Its own record lists a doubt. In one of its states a bare dimer is flat, and the methods disagree on what that costs.", "r²SCAN+rVV10": -0.64, "HSE06-D3(BJ)": -0.54, "rev-vdW-DF2": -0.54, "RPBE": -0.48}, {"member": "strained by +1.5% in its plane", "note": "Its own record lists a doubt. In one of its states a bare dimer is flat, and the methods disagree on what that costs.", "r²SCAN+rVV10": -0.63, "HSE06-D3(BJ)": -0.54, "rev-vdW-DF2": -0.52, "RPBE": -0.42}, {"member": "strained by +3.0% in its plane", "note": "Its own record lists a doubt. In one of its states a bare dimer is flat, and the methods disagree on what that costs.", "r²SCAN+rVV10": -0.65, "HSE06-D3(BJ)": -0.49, "rev-vdW-DF2": -0.39, "RPBE": -0.28}], "agreement": {"margin": 0.03, "all methods but RPBE": {"on_each_member's_sign": {"agree": 5, "disagree": 0}, "on_each_pair's_order": {"agree": 7, "disagree": 0, "too_close_to_tell": 3}}, "all methods": {"on_each_member's_sign": {"agree": 5, "disagree": 0}, "on_each_pair's_order": {"agree": 7, "disagree": 0, "too_close_to_tell": 3}}, "HSE06-D3(BJ) against r²SCAN+rVV10": {"on_each_member's_sign": {"agree": 5, "disagree": 0}, "on_each_pair's_order": {"agree": 7, "disagree": 0, "too_close_to_tell": 3}, "mean_difference": 0.104, "mean_absolute_difference_as_percent_of_the_mean_size": 15.5, "mean_absolute_difference_in_changes_between_members_as_percent_of_their_mean_size": 63.0}, "rev-vdW-DF2 against r²SCAN+rVV10": {"on_each_member's_sign": {"agree": 5, "disagree": 0}, "on_each_pair's_order": {"agree": 7, "disagree": 0, "too_close_to_tell": 3}, "mean_difference": 0.136, "mean_absolute_difference_as_percent_of_the_mean_size": 20.3, "mean_absolute_difference_in_changes_between_members_as_percent_of_their_mean_size": 122.2}, "RPBE against r²SCAN+rVV10": {"on_each_member's_sign": {"agree": 5, "disagree": 0}, "on_each_pair's_order": {"agree": 7, "disagree": 0, "too_close_to_tell": 3}, "mean_difference": 0.214, "mean_absolute_difference_as_percent_of_the_mean_size": 31.9, "mean_absolute_difference_in_changes_between_members_as_percent_of_their_mean_size": 174.1}}}]}